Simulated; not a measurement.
{"formula": "K2MgUS4", "space_group": "P2/m", "property": "magnetic ground state among collinear orders", "method": {"name": "r²SCAN+rVV10", "program": "dft", "known_error": "On compounds of Ce, Yb and the actinides in our tests, it told rightly whether a magnet has a net moment or is an antiferromagnet in 29 of 41, and gave moments to 30 of 43 that have no magnetic order. Its competing phases and elements may have used any of our builds. Put on one zero, their energies agreed within 0.13 meV per atom in nine of ten, but about one magnetic run in fifty ended in another state."}, "notes": ["The moments are spins alone, and a site's is that within a sphere whose radius is about 0.4 of its atom's shortest bond.", "A label such as S1 counts that element's sites, in the structure's order.", "The values with spin–orbit coupling rest on a further run, with no atom moved and the spins started along c. All the others leave it out. A small change in an actinide's spin doesn't show that the coupling matters little.", "A partly filled 5f shell has several states in r²SCAN, and a calculation can end in one that is up to 0.1 eV per atom above the lowest, with another gap and another ranking of the magnetic orders.", "The moments on uranium are the spins alone, without the orbital moment, which opposes the spin and is usually as large or larger. The real moments on uranium, and their order, may be quite different, or they may vanish.", "r²SCAN puts the filled 5f levels of uranium too high and the empty ones too low, so the real gap may be much wider than r²SCAN's.", "The ground state's two gaps alone don't show whether spin–orbit coupling has inverted the bands.", "With spin–orbit coupling a gap in r²SCAN+rVV10 is usually too narrow, unless the bands are inverted, so it needn't be nearer the real one than the gap without."], "caution": "Some of these results are doubtful; see the notes after them.", "values": {"magnetic_order": "ferromagnetic", "kind_of_order_is_decided_in_this_method": false, "net_moment_μB_per_formula_unit": 2.0, "magnetisation_T": 0.12, "site_moments_μB": {"U": 1.9, "S1": -0.05, "S2": -0.03}, "with_spin_orbit": {"sizes_of_spin_moments_μB": {"U": 1.78}, "net_spin_moment_μB_per_formula_unit": 1.91}, "without_it_on_the_same_k_points": {"sizes_of_spin_moments_μB": {"U": 1.9}, "net_spin_moment_μB_per_formula_unit": 2.0}, "list_of_orders": [{"order": "spins opposed in all of the U–U pairs at 4.03 Å, none at 6.71 Å and all at 7.61 Å", "energy_meV_per_magnetic_atom": -16.9}, {"order": "spins opposed in all of the U–U pairs at 4.03 Å, all at 6.71 Å and none at 7.61 Å", "energy_meV_per_magnetic_atom": -14.9}, {"order": "spins opposed in none of the U–U pairs at 4.03 Å, all at 6.71 Å and all at 7.61 Å", "energy_meV_per_magnetic_atom": -0.1}, {"order": "parallel spins", "energy_meV_per_magnetic_atom": 0}]}, "structure": {"cell": {"a": 6.714, "b": 4.034, "c": 7.614, "beta": 107.72}, "sites": [["K", "1a", 0, 0, 0], ["K", "1e", 0.5, 0.5, 0], ["Mg", "1f", 0, 0.5, 0.5], ["U", "1g", 0.5, 0, 0.5], ["S", "2m", 0.2316, 0, 0.6956], ["S", "2n", 0.2608, 0.5, 0.2963]], "relaxed_in": "r²SCAN+rVV10", "starting_structure": "a calculated one from the Alexandria database"}, "ground_state": {"method": "r²SCAN+rVV10", "program": "dft", "energy_above_hull_meV_per_atom": 28}, "notes_on_the_results": {"notes": ["By their coarse meshes of k-points, the list's energies can be several meV off.", "The magnetic order is undecided, since the states that were compared may fill their orbitals differently. The values are for the one that ends lowest.", "This is the lowest state found from nine collinear starts. The list's distances and energies, per U, are from rougher runs with fewer k-points, on the structure relaxed from parallel spins. With the two compared states relaxed and with the full k-points, the best other state lies 17.2 meV per U higher. The gap depends on the magnetic order: on the k-points of the final runs in r²SCAN+rVV10, an order with opposed spins at +17.2 meV per U has a gap about 0.3 eV wider than the given order's. The list leaves out further states, from +0.2 up.", "The rougher runs and the final ones disagree by far more than their k-points explain, so they probably reached different fillings of the orbitals. So the differences from parallel spins in the list aren't couplings of the spins, and the order is in doubt."]}}